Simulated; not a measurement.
{"title": "Next cycle's ligand exchange, on α-cristobalite SiO₂(101) with 4.9 single silanols per nm²: first ZnMe₂ binds at O–H and loses Me as CH₄; then H₂O replaces the grafted group's Me with OH, releasing CH₄; and in this step Zr(NMe₂)₄ binds at the grafted group's O–H and loses NMe₂ as HNMe₂", "sort": "next cycle's ligand exchange", "process": "Steps of this sort occur in a precursor's half-cycle of atomic layer deposition. These molecules and this surface are one of many combinations that were calculated for comparison, and need not be a working process.", "equation": "Zn–O–H* + Zr(NMe₂)₄ → Zn–O–Zr(NMe₂)₃* + HNMe₂", "notation": "A star marks what is bound to the surface. The atoms before a grafted atom count the surface's hydrogens that its ligands have taken, and it may be bonded to more. Me is methyl and NMe₂ is dimethylamido.", "surface": "α-cristobalite SiO₂(101) with 4.9 single silanols per nm², carrying the product of O–H* + ZnMe₂ → O–ZnMe* + CH₄, and then of O–ZnMe* + H₂O → O–Zn(OH)* + CH₄. Its Zn atom is bonded to one O and one OH of the face's own", "molecules": ["ZnMe₂, dimethylzinc", "H₂O, water", "Zr(NMe₂)₄, tetrakis(dimethylamido)zirconium (TDMAZ)", "HNMe₂, dimethylamine"], "series": [{"series": "on α-cristobalite SiO₂(101) with 4.9 single silanols per nm²: first ZnMe₂ binds at O–H and loses Me as CH₄; then H₂O replaces the grafted group's Me with OH, releasing CH₄; and in this step M(NMe₂)₄ binds at the grafted group's O–H and loses NMe₂ as HNMe₂", "what_changes": "the central atom M", "here": "Zr"}, {"series": "on α-cristobalite SiO₂(101) with 4.9 single silanols per nm²: first ZnMe₂ binds at O–H and loses Me as CH₄; then H₂O replaces the grafted group's Me with OH, releasing CH₄; and in this step ZrL₄ binds at the grafted group's O–H and loses L as HL", "what_changes": "the ligand L", "here": "NMe₂"}, {"series": "on α-cristobalite SiO₂(101) with 4.9 single silanols per nm², at a grafted M–OH: Zr(NMe₂)₄ binds at O–H and loses NMe₂ as HNMe₂", "what_changes": "the hydroxide or amide that is grafted beneath", "here": "Zn(OH)"}], "method": {"slab": "The slab was cut from the bulk crystal, with two sheets of tetrahedra. Its lowest layers are held at the bulk's places, and their cut bonds are capped with H. Its top was annealed with the learned potential PET-MAD-S 1.6, and r²SCAN+rVV10 then chose among several forms. The cell has r²SCAN+rVV10's own lattice constants. For this record DFT relaxed all but the 40 held atoms of the slab's 114 (ZnSi₃₂H₁₆O₆₅), in a periodic cell of 12.86 by 12.86 Å at 99° (1.63 nm²) that is 27.5 Å high. Any DFT that went into making the slab beforehand, as for its lattice constants, was done in our DFT code, another plane-wave PAW code.", "dft": "Plane-wave PAW DFT in VASP 6.6.1, with a cutoff of 500 eV, the Γ point alone, Gaussian smearing of 0.01 eV and a dipole correction. Each gas is one molecule in a box, at the same cutoff. The PAW datasets are VASP's C_GW_new, H_GW, N_GW_new, O_GW_new, Si, Zn_GW and Zr_sv_GW, whose projectors are applied in real space on slabs. Structures were converged on r²SCAN+rVV10's own forces, to 0.03 eV/Å unless a doubt says otherwise, by our optimiser, in which a learned potential only chooses the next point. Each energy is then a single point from a fresh start, with its total moment held at a whole number. Where a closed shell on a slab had orbitals that polarise easily, or a narrow gap, a start with opposed moments was tried too, and a triplet if that won, if the gap was narrow or, in r²SCAN+rVV10, if one atom had filled and empty levels close together. A molecule with a small gap was tried at other total moments. Other methods began from r²SCAN+rVV10's moments, and on a slab kept an open shell's total. The lowest state is given, and that search can miss a lower one. The values in HSE06-D3(BJ), rev-vdW-DF2 and RPBE are such single points on r²SCAN+rVV10's structures, and not those methods' own minima or saddles. RPBE has no dispersion term, so can put a state that dispersion binds, as it does a large adsorbed molecule, far too high. Short launches in RPBE start each run, seed its spins, and print the charges of r²SCAN+rVV10's orbitals, which they then hold still. Their energies and forces, of which VASP can warn, aren't used.", "search": "Paths were searched with the potential PET-MAD (PET-MAD-S 1.6, learned from r²SCAN without spin), with D3(BJ) added. From 2 choices of reacting atoms it relaxed 224 poses with the bonds half made, tried to climb from 32 of them to saddles, and drove the bonds from 20 other starts, and found 14 paths, repeats included. A second learned potential made 163 further searches for saddles and relaxed 200 poses of the adsorbed gas. 6 of the lowest paths were then tried in DFT. The record gives one that runs downhill from the gas if there is one, and otherwise the lowest, preferring those without side reactions. Each saddle has a negative curvature in DFT, and was followed down on both sides. A lower path, or another reaction altogether, may exist. Any barrier between the gas and the path's start wasn't searched for in DFT.", "clusters": "A value “on a cluster” is the slab's in HSE06-D3(BJ), plus the named method's less HSE06-D3(BJ)'s on C8H30N4O3SiZnZr, which is cut from each structure around the reacting atoms, with H on its 4 cut bonds. A gas is its own cluster. Those runs are PySCF's, all-electron and scalar-relativistic (X2C), with density fitting and no counterpoise correction. The functionals are in x2c-TZVPPall with added diffuse functions, and the VV10 and rVV10 terms are evaluated on densities that were converged without them. Whatever the cluster leaves out, such as most of a molecule's binding by dispersion, stays the hybrid's. As a test of the cut, the change from r²SCAN+rVV10 to HSE06-D3(BJ) in the barrier differs by 0.02 eV between cluster and slab, or 7% of that value. In six other cases, ωB97M-V's values on a cluster lay a mean 0.07 eV (6%) from its values on the whole slab in our DFT code, mostly binding more, and 0.19 eV (25%) for one adsorption.", "zero_point_terms": "They are harmonic, from the vibrations of 16 atoms at and around the reacting bonds, with all the others held. Each is for r²SCAN+rVV10's own states, and needn't suit a method whose value is between others. None is given for a value whose free molecule isn't wholly among those atoms. DFT's are from central differences of 0.03 Å, which soften the turning of an X–H, so that a free H₂'s or HF's reads up to about 200i cm⁻¹. "}, "known_errors": ["This sort of step missed our check against measurements. Against 4 measured apparent activation energies, of silanes with silica's OH and of water with Al–CH₃, with zero-point terms added, r²SCAN+rVV10 was off by 0.27 eV on average (31% of their mean size), and too low in 2. On the same structures the error was 0.26 eV (30%) in HSE06-D3(BJ), 0.28 eV (33%) in rev-vdW-DF2, 0.48 eV (56%) in RPBE. Of 5 differences over 0.3 eV between those cases, r²SCAN+rVV10 had the right sign in 3, and was off by 0.45 eV (55%) on average. One reference was measured in supercritical CO₂, and one is our slope through two measured rates. No barrier of a metal precursor, or on a nitride, was checked. As a rough test of energies, one molecule's ligand exchanges in r²SCAN+rVV10 released this share of a whole cycle's measured heat, which includes the film's condensation: 72% for Al₂O₃. These checks, and any counts of repeated searches, are from calculations in our DFT code, another code. On our DFT code's structures for 81 cases, VASP's barriers and energies differed from that code's by a mean 0.016 eV in r²SCAN+rVV10 (1.4% of their mean size), by 0.009 eV or less in HSE06-D3(BJ) and RPBE (under 1%), and by 0.031 eV in rev-vdW-DF2 (3%). In the 38 quickest of 64 cases that were repeated whole, r²SCAN+rVV10's values differed by a median 0.013 eV (1%). But three of those searches ended with another path or site, and had values up to fourfold, or 1.5 eV, apart.", "In 97 random steps of this kind, searched with one potential, a second search with twice the tries found a path more than 0.1 eV lower, or one with no barrier, in 16, where barriers averaged 0.9 eV. Three slower ones hadn't ended, and neither search can find a mechanism that wasn't among its routes.", "In our DFT code, a finer k-mesh moved barriers and reaction energies by under 0.01 eV on average (under 1%), and by 0.17 eV at most.", "Energies are electronic ones, extrapolated to no smearing, with no zero-point, thermal or entropy terms and no spin–orbit coupling. They hold for this slab and coverage, and the slab's size wasn't varied for this case."], "doubts": ["Some of these results are doubtful; see the notes after them."], "reacting_bonds": {"site_and_mechanism": "at an OH bonded to one Zn, with that group's own hydrogen", "bonds_to_form": ["H114–N117", "Zr115–O113"], "bonds_to_break": ["O113–H114"], "bonds_free_to_break_or_stay": ["Zr115–N117"]}, "outcome": "One saddle was found on the path. The path's largest rise is from the path's end to the products apart.", "values": [{"quantity": "barrier", "definition": "The energy of the saddle less that of the path's start.", "eV": {"r²SCAN+rVV10": 0.31, "HSE06-D3(BJ)": 0.27, "rev-vdW-DF2": 0.23, "RPBE": 0.0, "ωB97M-V on a cluster": 0.42}, "agreement": "The slab's 3 methods with dispersion span 0.08 eV, or 26% of r²SCAN+rVV10's value.", "zero_point_term_to_add_eV": {"r²SCAN+rVV10": -0.1}}, {"quantity": "saddle's energy from the gas", "definition": "The energy of the saddle less that of the reactants apart. It's negative where the saddle lies below the gas's level.", "eV": {"r²SCAN+rVV10": -1.68, "HSE06-D3(BJ)": -1.62, "rev-vdW-DF2": -1.46, "RPBE": 0.0, "ωB97M-V on a cluster": -1.67}, "agreement": "The slab's 3 methods with dispersion agree on the sign, and span 0.22 eV, or 13% of r²SCAN+rVV10's value."}, {"quantity": "reverse barrier", "definition": "The energy of the saddle less that of the path's end.", "eV": {"r²SCAN+rVV10": 1.21, "HSE06-D3(BJ)": 1.23, "rev-vdW-DF2": 1.18, "RPBE": 1.23, "ωB97M-V on a cluster": 1.34}, "agreement": "The slab's 3 methods with dispersion span 0.05 eV, or 4% of r²SCAN+rVV10's value.", "zero_point_term_to_add_eV": {"r²SCAN+rVV10": -0.18}}, {"quantity": "largest rise", "definition": "Each method's own largest rise from one state to a later one, between the reactants and the products, among the states that it calculated. In r²SCAN+rVV10 it's from the path's end to the products apart.", "eV": {"r²SCAN+rVV10": 1.32, "HSE06-D3(BJ)": 1.24, "rev-vdW-DF2": 1.21, "RPBE": 0.26, "ωB97M-V on a cluster": 1.36}, "agreement": "The slab's 3 methods with dispersion span 0.11 eV, or 8% of r²SCAN+rVV10's value.", "zero_point_term_to_add_eV": {"r²SCAN+rVV10": -0.08}}, {"quantity": "adsorption energy", "definition": "The energy of the path's start less that of the reactants apart. It's negative where the gas binds, before it reacts. Only places near the reacting sites were searched.", "eV": {"r²SCAN+rVV10": -1.99, "HSE06-D3(BJ)": -1.89, "rev-vdW-DF2": -1.69, "RPBE": 0.0, "ωB97M-V on a cluster": -2.09}, "agreement": "The slab's 3 methods with dispersion agree on the sign, and span 0.30 eV, or 15% of r²SCAN+rVV10's value."}, {"quantity": "reaction energy", "definition": "The energy of the products apart less that of the reactants apart. It's negative where the step releases energy. The surface after was relaxed from this path's end, and may not be in its lowest form.", "eV": {"r²SCAN+rVV10": -1.58, "HSE06-D3(BJ)": -1.6, "rev-vdW-DF2": -1.44, "RPBE": -0.97, "ωB97M-V on a cluster": -1.66}, "agreement": "The slab's 3 methods with dispersion agree on the sign, and span 0.16 eV, or 10% of r²SCAN+rVV10's value. RPBE, without dispersion, has the same sign as r²SCAN+rVV10."}, {"quantity": "reaction energy to the lowest product found", "definition": "The same equation's energy, to the lowest product of a separate search over sites and conformers, which a learned potential proposed and DFT relaxed. No path to that product was calculated. This case's series take this value. Its route or site, before it relaxed: at an OH on Zn, with the proton of a neighbour, an OH bonded to one Si and one Zn, with the protons on and beside the graft free to move. In it O104 is bonded to Si81 and Zn112; O105 is bonded to H109, Si82 and Zr115; H109 is bonded to O105; O113 is bonded to H114, Zn112 and Zr115; H114 is bonded to O113; Zr115 is bonded to N117, O113, N144, O98, N135 and O105. It's the lower of the two in r²SCAN+rVV10, but in RPBE the product of the plain reaction energy lies lower.", "eV": {"r²SCAN+rVV10": -2.4, "HSE06-D3(BJ)": -2.27, "rev-vdW-DF2": -2.08, "RPBE": -0.62}, "agreement": "The slab's 3 methods with dispersion agree on the sign, and span 0.32 eV, or 13% of r²SCAN+rVV10's value. RPBE, without dispersion, has the same sign as r²SCAN+rVV10."}, {"quantity": "reaction energy before anything leaves", "definition": "The energy of the path's end less that of the reactants apart.", "eV": {"r²SCAN+rVV10": -2.89, "HSE06-D3(BJ)": -2.84, "rev-vdW-DF2": -2.65, "RPBE": -1.23, "ωB97M-V on a cluster": -3.01}, "agreement": "The slab's 3 methods with dispersion agree on the sign, and span 0.24 eV, or 8% of r²SCAN+rVV10's value. RPBE, without dispersion, has the same sign as r²SCAN+rVV10."}, {"quantity": "desorption energy of what leaves", "definition": "The energy of the products apart less that of the path's end. It includes the surface's relaxation afterwards, and no barrier to it was searched for.", "eV": {"r²SCAN+rVV10": 1.32, "HSE06-D3(BJ)": 1.24, "rev-vdW-DF2": 1.21, "RPBE": 0.26, "ωB97M-V on a cluster": 1.36}, "agreement": "The slab's 3 methods with dispersion agree on the sign, and span 0.11 eV, or 8% of r²SCAN+rVV10's value. RPBE, without dispersion, has the same sign as r²SCAN+rVV10.", "zero_point_term_to_add_eV": {"r²SCAN+rVV10": -0.08}}], "rate_constants": {"about": "log₁₀ of rates in s⁻¹ over one saddle at one site, by harmonic transition-state theory. Each takes its method's energies, and r²SCAN+rVV10's quantum vibrations of the atoms that the zero-point terms cover, with those under 50 cm⁻¹ raised to that. The spread is that of the methods with dispersion. It isn't the whole error, since tunnelling, other paths, anharmonic motion and the other atoms' entropy are left out. None is given where a barrier is too low for the theory, or from a molecule that the method binds by under 3kT. They haven't been checked against measurements, and aren't rates of growth or etching.", "tables": [{"of": "From the path's start over the saddle. The molecule can desorb instead, so this doesn't rank gases by how readily they react. The products lie above this saddle, so the whole step can be far slower.", "rates": [{"celsius": 100, "log10_per_second": {"r²SCAN+rVV10": 9.8, "HSE06-D3(BJ)": 10.3, "rev-vdW-DF2": 10.8, "RPBE": null, "ωB97M-V on a cluster": 8.3}, "spread_in_decades": 2.5}, {"celsius": 200, "log10_per_second": {"r²SCAN+rVV10": 10.4, "HSE06-D3(BJ)": 10.8, "rev-vdW-DF2": 11.2, "RPBE": null, "ωB97M-V on a cluster": 9.3}, "spread_in_decades": 1.9}, {"celsius": 300, "log10_per_second": {"r²SCAN+rVV10": 10.8, "HSE06-D3(BJ)": 11.2, "rev-vdW-DF2": 11.5, "RPBE": null, "ωB97M-V on a cluster": 9.9}, "spread_in_decades": 1.6}, {"celsius": 400, "log10_per_second": {"r²SCAN+rVV10": 11.1, "HSE06-D3(BJ)": 11.4, "rev-vdW-DF2": 11.7, "RPBE": null, "ωB97M-V on a cluster": 10.3}, "spread_in_decades": 1.4}]}, {"of": "Backwards from the path's end over the saddle. The molecule can desorb instead, so this doesn't rank gases by how readily they react.", "rates": [{"celsius": 100, "log10_per_second": {"r²SCAN+rVV10": -1.4, "HSE06-D3(BJ)": -1.6, "rev-vdW-DF2": -1.0, "RPBE": -1.7, "ωB97M-V on a cluster": -3.1}, "spread_in_decades": 2.1}, {"celsius": 200, "log10_per_second": {"r²SCAN+rVV10": 1.6, "HSE06-D3(BJ)": 1.5, "rev-vdW-DF2": 1.9, "RPBE": 1.4, "ωB97M-V on a cluster": 0.3}, "spread_in_decades": 1.6}, {"celsius": 300, "log10_per_second": {"r²SCAN+rVV10": 3.6, "HSE06-D3(BJ)": 3.5, "rev-vdW-DF2": 3.8, "RPBE": 3.4, "ωB97M-V on a cluster": 2.5}, "spread_in_decades": 1.3}, {"celsius": 400, "log10_per_second": {"r²SCAN+rVV10": 5.0, "HSE06-D3(BJ)": 4.9, "rev-vdW-DF2": 5.2, "RPBE": 4.9, "ωB97M-V on a cluster": 4.0}, "spread_in_decades": 1.2}]}]}, "notes": ["In the search for the lowest product the protons around the graft could move. So its bridging O usually keeps an H, with a neighbouring group having lost one instead, and the graft can gain a further bond to the surface. The equation shows neither.", "HSE06-D3(BJ)'s exact exchange is on VASP's coarser grid (PRECFOCK = Fast). "], "states": {"about": "All of these are r²SCAN+rVV10's, unless a key names another method. An atom's number is its place in the cell, and a bonded neighbour is any atom within about 1.3 times the sum of the covalent radii, which at a saddle can be a mere contact. Energies count from the surface before the step, with any arriving gas far away. An imaginary wavenumber is from DFT's curvature along a direction that the optimiser's model gave, so its size is roughly a lower limit. Stiff vibrations are the harmonic ones above 1300 cm⁻¹, of the atoms around the reacting bonds alone. A slab's gap and edges are those of the whole thin slab at its k-points, surface states and underside included, so they aren't the material's own. Where a molecule has no bound empty level, its LUMO is a state of its box. The dipole is the whole cell's, and is positive where its positive end is on top. Bader's charges are from VASP's smooth valence density, in basins that critic2 found, and in tests lay up to 0.23 e from those of our DFT code (about 6% of Si's, and 10% of H's). ", "in_order": [{"state": "the surface before the step", "is": "a minimum", "lengths_Å": {"O113–H114": 0.96}, "stiff_vibrations_per_cm": [3832], "bonded_neighbours_Å": {"O113": "H114 0.96, Zn112 1.81", "H114": "O113 0.96"}, "bader_charges_e": {"O113": -1.28, "H114": 0.66}, "gap_eV": {"r²SCAN+rVV10": 5.6, "HSE06-D3(BJ)": 6.74}, "band_edges_from_the_vacuum_eV": {"r²SCAN+rVV10": {"highest_filled": -7.45, "lowest_empty": -1.85}, "HSE06-D3(BJ)": {"highest_filled": -8.38, "lowest_empty": -1.64}}, "dipole_e_Å": -0.08}, {"state": "the arriving gas", "is": "a molecule of ZrC₈H₂₄N₄", "lengths_Å": {"Zr115–N117": 2.06}, "bonded_neighbours_Å": {"Zr115": "N135 2.06, N117 2.06, N144 2.06, N126 2.06", "N117": "C118 1.44, C116 1.45, Zr115 2.06"}, "bader_charges_e": {"Zr115": 2.34, "N117": -1.3}, "homo_lumo_gap_eV": {"r²SCAN+rVV10": 4.11, "HSE06-D3(BJ)": 4.74}}, {"state": "the path's start", "is": "a minimum", "energy_eV": -1.99, "lengths_Å": {"H114–N117": 2.57, "Zr115–O113": 2.23, "O113–H114": 0.97, "Zr115–N117": 2.09}, "bonded_neighbours_Å": {"O113": "H114 0.97, Zn112 2.03, Zr115 2.23", "H114": "O113 0.97", "Zr115": "N135 2.05, N144 2.05, N117 2.09, N126 2.42, O113 2.23, C136 2.82", "N117": "C116 1.45, C118 1.45, Zr115 2.09"}, "bader_charges_e": {"O113": -1.32, "H114": 0.62, "Zr115": 2.42, "N117": -1.29, "sum over the atoms from the gas": 0.2}, "gap_eV": {"r²SCAN+rVV10": 3.07, "HSE06-D3(BJ)": 3.89}, "dipole_e_Å": 0.24, "other_bonds_since_the_reactants": "Zn112–N126 formed"}, {"state": "the saddle", "is": "a saddle", "energy_eV": -1.68, "lengths_Å": {"H114–N117": 1.43, "Zr115–O113": 2.14, "O113–H114": 1.14, "Zr115–N117": 2.24}, "angles_deg": {"O113–H114–N117": 142, "Zr115–N117–H114": 70, "H114–O113–Zr115": 78, "N117–Zr115–O113": 67}, "imaginary_wavenumber_per_cm": 830, "bonded_neighbours_Å": {"O113": "H114 1.14, Zn112 1.96, Zr115 2.14", "H114": "O113 1.14, Zr115 2.20", "Zr115": "N135 2.04, N144 2.04, N117 2.24, N126 2.30, O113 2.14, H114 2.20, C136 2.79", "N117": "C116 1.45, C118 1.46, Zr115 2.24"}, "bader_charges_e": {"O113": -1.32, "H114": 0.58, "Zr115": 2.4, "N117": -1.29}, "gap_eV": {"r²SCAN+rVV10": 3.69, "HSE06-D3(BJ)": 4.51}, "dipole_e_Å": 0.69, "other_bonds_since_the_reactants": "Zn112–N126 formed"}, {"state": "the path's end", "is": "a minimum", "energy_eV": -2.89, "lengths_Å": {"H114–N117": 1.02, "Zr115–O113": 1.93, "O113–H114": 2.91, "Zr115–N117": 2.44}, "bonded_neighbours_Å": {"O113": "Zr115 1.93, Zn112 1.96", "H114": "N117 1.02", "Zr115": "O113 1.93, N135 2.06, N144 2.06, N126 2.32, N117 2.44", "N117": "H114 1.02, C116 1.47, C118 1.47, Zr115 2.44"}, "bader_charges_e": {"O113": -1.25, "H114": 0.44, "Zr115": 2.4, "N117": -1.21}, "gap_eV": {"r²SCAN+rVV10": 3.82, "HSE06-D3(BJ)": 4.55}, "dipole_e_Å": 0.67, "other_bonds_since_the_reactants": "Zn112–N126 formed"}, {"state": "the surface after the step", "is": "a minimum", "lengths_Å": {"Zr115–O113": 1.9}, "bonded_neighbours_Å": {"O113": "Zr115 1.90, Zn112 1.97", "Zr115": "O113 1.90, N135 2.04, N144 2.06, N126 2.22"}, "bader_charges_e": {"O113": -1.23, "Zr115": 2.35}, "gap_eV": {"r²SCAN+rVV10": 4.15, "HSE06-D3(BJ)": 4.91}, "band_edges_from_the_vacuum_eV": {"r²SCAN+rVV10": {"highest_filled": -5.13, "lowest_empty": -0.98}, "HSE06-D3(BJ)": {"highest_filled": -5.77, "lowest_empty": -0.86}}, "dipole_e_Å": 0.78, "other_bonds_since_the_reactants": "Zn112–N126 formed"}, {"state": "the leaving gas", "is": "a molecule of C₂H₇N", "lengths_Å": {"H114–N117": 1.01}, "bonded_neighbours_Å": {"H114": "N117 1.01", "N117": "H114 1.01, C118 1.45, C116 1.45"}, "bader_charges_e": {"H114": 0.4, "N117": -1.14}, "homo_lumo_gap_eV": {"r²SCAN+rVV10": 5.13, "HSE06-D3(BJ)": 5.61}}]}, "structures": {"about": "Positions in Å of the reacting groups and the atoms that hold them, with the vacuum along +z. The slab is periodic in its plane, so two bonded atoms may be printed a cell apart. The minima and saddles are r²SCAN+rVV10's.", "the path's start": "Zn112 2.56 11.53 15.03; O113 3.10 13.42 15.50; H114 3.55 13.94 14.81; Zr115 4.76 12.78 16.84; C116 7.15 14.54 15.71; N117 5.75 14.46 16.06; C118 5.11 15.75 15.89; H119 7.30 14.97 14.71; H120 7.70 15.18 16.42; H121 7.61 13.55 15.72; H122 5.64 16.54 16.46; H123 4.07 15.74 16.23; H124 5.11 16.08 14.84; C125 3.70 9.57 16.83; N126 3.20 10.94 16.74; C127 2.10 11.10 17.70; H128 2.90 8.83 16.67; H129 4.48 9.38 16.09; H130 4.14 9.38 17.83; H131 1.70 12.12 17.66; H132 2.45 10.93 18.73; H133 1.28 10.39 17.51; C134 7.10 10.49 16.31; N135 6.40 11.54 16.99; C136 7.21 12.10 18.06; H137 6.51 10.08 15.48; H138 7.34 9.65 16.98; H139 8.05 10.84 15.88; H140 6.72 12.98 18.51; H141 7.38 11.37 18.87; H142 8.19 12.44 17.70; C143 3.29 14.53 18.94; N144 4.09 13.35 18.69; C145 4.39 12.64 19.91; H146 3.02 15.01 18.00; H147 2.36 14.27 19.46; H148 3.82 15.27 19.56; H149 4.93 11.71 19.71; H150 5.01 13.23 20.61; H151 3.47 12.37 20.46", "the saddle": "Zn112 2.67 11.79 14.95; O113 3.02 13.65 15.49; H114 3.94 14.30 15.38; Zr115 4.11 13.20 17.27; C116 6.40 14.88 15.74; N117 5.00 14.90 16.13; C118 4.55 16.27 16.37; H119 6.57 15.48 14.84; H120 7.05 15.29 16.53; H121 6.73 13.86 15.53; H122 5.07 16.73 17.22; H123 3.47 16.28 16.58; H124 4.72 16.91 15.49; C125 3.51 9.96 17.16; N126 2.93 11.27 16.86; C127 1.60 11.35 17.48; H128 2.85 9.14 16.83; H129 4.47 9.84 16.66; H130 3.68 9.84 18.24; H131 1.11 12.30 17.24; H132 1.66 11.26 18.57; H133 0.94 10.54 17.11; C134 6.77 11.31 16.95; N135 5.88 12.24 17.58; C136 6.54 13.01 18.62; H137 6.29 10.82 16.10; H138 7.11 10.52 17.64; H139 7.68 11.81 16.57; H140 5.90 13.83 18.99; H141 6.80 12.39 19.50; H142 7.46 13.48 18.25; C143 2.00 14.68 18.74; N144 3.22 13.91 18.97; C145 3.50 13.77 20.38; H146 1.78 14.76 17.67; H147 1.13 14.20 19.22; H148 2.08 15.70 19.14; H149 4.39 13.14 20.53; H150 3.68 14.74 20.86; H151 2.66 13.28 20.90", "the path's end": "Zn112 2.67 11.89 15.03; O113 2.99 13.80 15.29; H114 5.28 15.60 15.20; Zr115 4.03 13.66 16.91; C116 6.02 16.32 16.95; N117 4.92 15.79 16.13; C118 3.85 16.79 15.98; H119 6.37 17.28 16.57; H120 5.66 16.46 17.97; H121 6.84 15.60 16.97; H122 3.46 17.04 16.97; H123 3.05 16.39 15.36; H124 4.23 17.71 15.51; C125 4.05 10.35 17.16; N126 3.18 11.50 16.93; C127 1.95 11.34 17.70; H128 3.59 9.41 16.83; H129 4.99 10.48 16.62; H130 4.29 10.24 18.23; H131 1.26 12.18 17.52; H132 2.16 11.31 18.78; H133 1.41 10.41 17.44; C134 7.12 12.91 16.17; N135 5.99 13.05 17.06; C136 6.27 12.56 18.39; H137 6.90 13.33 15.18; H138 7.41 11.86 16.02; H139 8.02 13.43 16.56; H140 5.37 12.59 19.02; H141 6.60 11.51 18.38; H142 7.05 13.15 18.90; C143 1.77 14.97 18.41; N144 3.14 14.52 18.56; C145 3.63 14.79 19.90; H146 1.41 14.80 17.39; H147 1.09 14.43 19.09; H148 1.66 16.04 18.63; H149 4.68 14.50 20.00; H150 3.56 15.87 20.14; H151 3.06 14.25 20.67"}, "notes_on_the_results": {"doubts": ["One of the potential's lowest adsorbed complexes reacted as DFT relaxed it, by this step or another, so there may be a way with no barrier, or a deeper well before the saddle.", "This path's product lies 0.8 eV above the lowest that was found in r²SCAN+rVV10, so the rise to it is this path's alone, and the step's may be far lower.", "The prepared hydroxide is metastable. "]}, "run_times": ["search for the lowest product with the learned potential PET-MAD and D3(BJ), 3 runs (119 to 151 atoms): 494 to 1,161 s each on 16 vCPUs (AMD EPYC).", "first guesses at the step's saddles with the learned potential PET-MAD and D3(BJ), 3 runs (119 to 151 atoms): 381 to 496 s each on 16 vCPUs (AMD EPYC).", "relaxations with a learned potential, and not DFT, 4 runs (114 to 151 atoms): 49 to 79 s each on one shared H100.", "checks of the proposed structures with the learned potential PET-MAD and D3(BJ), 4 runs (119 to 151 atoms): 53 to 499 s each on 8 vCPUs (AMD EPYC).", "search for the step's paths with the learned potential PET-MAD and D3(BJ) (151 atoms): 4,874 s on 16 vCPUs (AMD EPYC).", "searches for saddles and their ends with a learned potential, and not DFT, 3 runs (151 atoms): 27 to 150 s each on one shared H100.", "relaxations with the learned potential PET-MAD and D3(BJ), 2 runs (141 atoms): 132 to 142 s each on 16 vCPUs (AMD EPYC, Intel Xeon).", "single points of a molecule or a capped cluster in HSE06-D3(BJ), ωB97M-V, r²SCAN+rVV10, in a triple-zeta basis, in PySCF, 2 runs (10 to 11 atoms): 40 to 64 s each on 8 vCPUs (AMD EPYC, Intel Xeon).", "single points of a molecule or a capped cluster in HSE06-D3(BJ), ωB97M-V, r²SCAN+rVV10, in a triple-zeta basis, in PySCF, 2 runs (37 to 38 atoms): 373 to 762 s each on 16 vCPUs (AMD EPYC, Intel Xeon).", "single points of a molecule or a capped cluster in HSE06-D3(BJ), ωB97M-V, r²SCAN+rVV10, in a triple-zeta basis, in PySCF, 3 runs (48 atoms): 606 to 882 s each on 32 vCPUs (AMD EPYC, Intel Xeon)."]}